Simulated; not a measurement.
{"formula": "TmAu3", "space_group": "Pmmn", "property": "relaxed structure and ground state", "method": {"name": "PBE", "program": "our DFT code", "in_general": "The crystal is relaxed with density functional theory in our DFT code, a plane-wave PAW code, using PBE, a GGA functional, with spin. DFT starts from a learned potential's guess (PET-MAD or PET-OMat) where that lies near the starting structure, and from the starting structure too where the guess goes far. A few collinear magnetic orders are tried wherever a moment survives, and the relaxation keeps the starting symmetry unless such an order lowers it. All this is at 0 K, for perfectly ordered crystals, without zero-point energy, spin–orbit coupling, a Hubbard U or long-range dispersion forces.", "caveats": ["Holding 4f in the core can leave false steps in formation energy against La and Lu, which keep it in the valence. We haven't measured them in PBE. A frozen 4f shell overstates the lanthanides' contraction. In our r²SCAN tests against measured cells, insulators' volumes were typically 2% too large with Pr or Nd and 1 to 2% too small with Dy to Tm, against 0.5% too large with Y, La or Lu.", "Our PAW files hold the 4f electrons of Tm in the core, as those of a trivalent ion, so its 4f moments and levels are left out unless a method treats that shell by name."]}, "notes": ["Tm is calculated as trivalent, with its 4f electrons held in the core, so their moment and levels are left out. Its PAW file is pslibrary's, regenerated by Quantum ESPRESSO 7.5's atomic code with an added f projector that was set by agreement with VASP.", "Holding 4f in the core can leave false steps in formation energy against La and Lu, which keep it in the valence. We haven't measured them in PBE. A frozen 4f shell overstates the lanthanides' contraction. In our r²SCAN tests against measured cells, insulators' volumes were typically 2% too large with Pr or Nd and 1 to 2% too small with Dy to Tm, against 0.5% too large with Y, La or Lu."], "values": {"volume_Å3_per_atom": 19.65, "density_g_per_cm3": 16.05, "formation_energy_eV_per_atom": -0.737, "band_gap_eV": 0.0, "magnetic_order_without_4f_moments": "none"}, "structure": {"origin_choice": 2, "cell": {"a": 5.004, "b": 6.117, "c": 5.135}, "sites": [["Tm", "2a", 0.25, 0.25, 0.1564], ["Au", "2b", 0.25, 0.75, 0.1646], ["Au", "4e", 0.25, 0.505, 0.6627]], "relaxed_in": "PBE", "starting_structure": "a calculated one from the Materials Project", "before_relaxation": {"space_group": "Pmmn", "origin_choice": 2, "cell": {"a": 4.958, "b": 6.078, "c": 5.097}, "sites": [["Tm", "2a", 0.25, 0.25, 0.1543], ["Au", "2b", 0.25, 0.75, 0.1644], ["Au", "4e", 0.25, 0.5051, 0.6612]]}}, "notes_on_the_results": {"notes": ["Relaxed TmAu₃: space group Pmmn, 8 atoms in the primitive cell, 19.65 Å³ per atom, 16.05 g/cm³", "Neighbours: Tm has 12 Au at 2.98 to 3.06 Å [anticuboctahedron]. Au1 has 8 Au (2 at 2.96, 2 at 2.98 and 4 at 3.08 Å) and 4 Tm (2 at 3.00 and 2 at 3.06 Å) [anticuboctahedron]. Au2 has 8 Au at 2.96 to 3.12 Å and 4 Tm (1 at 2.98, 1 at 3.03 and 2 at 3.06 Å) [anticuboctahedron].", "Formation energy: −0.737 eV per atom, from hcp Tm (space group P6_3/mmc) and fcc Au (space group Fm-3m).", "Magnetism: no moments. No lower state came from starting with parallel spins. Tm's 4f moment is left out, since its 4f electrons are held in the core.", "Band gap (PBE): none, so it is a metal. The density of states at the Fermi level, averaged over about 0.1 eV, is 0.34 per eV per atom."]}, "run_times": {"this_calculation": ["The learned potential PET-OMat, first guess at the structure, which DFT may not use (8 atoms): 9 s on 4 vCPUs (AMD EPYC).", "Our DFT code, PBE single point, 5 runs (8 atoms): from 5 s (200 k-points, light settings) to 14 s (200 k-points, spin-polarised, light settings) on 4 vCPUs (AMD EPYC), summing to 45 s.", "Our DFT code, PBE relaxation (8 atoms, 240 k-points, 8 steps): 43 s on 4 vCPUs (AMD EPYC).", "Our DFT code, PBE relaxation (8 atoms, 560 k-points, 6 steps): 22 s on 16 vCPUs (AMD EPYC).", "Our DFT code, PBE single point with band energies (8 atoms, 300 k-points, bands at 255 k-points): 21 s on 4 vCPUs (AMD EPYC).", "Together these used 14 vCPU-minutes."]}}